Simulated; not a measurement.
{"formula": "Ba2PdGaAl6", "space_group": "R-3m", "property": "Bader charges", "method": {"name": "r²SCAN, with Bader's analysis of the density", "program": "our DFT code", "known_error": "In our tests on over 100 crystals, our DFT code's and VASP's mean charges of an element differed by 0.01 e in the median, and by about 0.3 e at most, in perchlorates, where our DFT code's match a calculation with all the electrons."}, "notes": ["A Bader charge is not an oxidation state: in a salt it's usually smaller, and in an alloy it also counts how the atoms share the space.", "Our own script averages the atoms' charges, and gives any maximum of the density on a bond between two like atoms of a non-metal or metalloid to those atoms.", "Electrons between the atoms, as in an electride, count as an atom's unless the density has a maximum there."], "structure": {"cell": {"a": 6.621, "c": 18.742}, "sites": [["Ba", "6c", 0, 0, 0.2036], ["Pd", "3a", 0, 0, 0], ["Ga", "3b", 0, 0, 0.5], ["Al", "18h", 0.1313, 0.8687, 0.6215]], "relaxed_in": "r²SCAN", "starting_structure": "a calculated one from the Alexandria database"}, "values": {"mean_charges_e": {"Ba": 1.18, "Pd": -3.65, "Ga": -1.12, "Al": 0.4}, "mean_basin_volumes_Å3": {"Ba": 29.5, "Pd": 38.7, "Ga": 29.0, "Al": 18.4}}, "ground_state": {"method": "r²SCAN", "program": "our DFT code", "energy_above_hull_meV_per_atom": 80, "magnetic_order": "none"}, "notes_on_the_results": {"notes": ["The remaining notes are on the crystal's structure and ground state.", "The crystal's relaxation began in space group C2/m with 10 atoms in the primitive cell, and ended within 0.03 Å of the higher symmetry of space group R-3m."]}, "run_times": {"this_property": ["Our DFT code, r²SCAN single point with Bader charges (10 atoms, 384 k-points): 13 s on 16 vCPUs (Intel Xeon)."]}}